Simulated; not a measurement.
{"formula": "Ga2O3", "crystal": "β-Ga2O3", "space_group": "C2/m", "property": "how much a point defect lowers the lattice thermal conductivity", "of": {"defect": "Mo on Ga's site", "site": "4i (0.0907, 0, 0.295)", "charge": 3, "unpaired_electrons": 0, "masses_amu": {"Mo": 96.0, "Ga": 69.7}, "1e20_per_cm3_as_percent_of_the_atoms": 0.11}, "method": {"programs": "VASP 6.6.1, with our own scripts for the relaxations and force constants", "steps": ["The defect's spin and starting structure were taken from a separate search of ours in VASP, among several structures. By that search's energies in r²SCAN, set against HSE06's band edges, this is its stable charge for Fermi levels from 0 to 1.77 eV above the valence-band top, in a gap of 4.2 eV.", "The aim was to relax it in r²SCAN in supercells of 90 and 160 sites, and in HSE06 and PBEsol in 90, in a uniform background charge, and to take its force constants from moving the nearby atoms by ±0.02 Å, for its scattering of phonons. The runs have a cutoff of 420 eV and one k-point, away from Γ."], "sites_in_the_supercells": {"small": 90, "large": 160}}, "structure": {"host": {"cell_in_Å": {"r²SCAN": {"a": 12.276, "b": 3.047, "c": 5.822, "β": 103.8}, "HSE06": {"a": 12.285, "b": 3.042, "c": 5.807, "β": 103.736}, "PBEsol": {"a": 12.273, "b": 3.049, "c": 5.811, "β": 103.733}}, "sites_in_r²SCAN": [["Ga", "4i", 0.0907, 0.0, 0.295], ["Ga", "4i", 0.3412, 0.0, 0.1853], ["O", "4i", 0.1647, 0.0, 0.6094], ["O", "4i", 0.1733, 0.0, 0.0629], ["O", "4i", 0.4963, 0.0, 0.7561]], "starting_structure": "a measured one from the Crystallography Open Database"}}, "notes": ["VASP prints its BRMIX warning once in a charged cell's first, rough run, since that starts from neutral atoms' density. That one is harmless."], "run_times": ["r²SCAN relaxation in VASP, 4 runs (90 atoms): 680 to 1,595 s each on 16 vCPUs (AMD EPYC).", "r²SCAN force constants in VASP, 8 runs (90 atoms): 1,379 to 2,221 s each on 16 vCPUs (AMD EPYC, Intel Xeon).", "the change in the force constants, and the supercell's stability, 2 runs: 2 to 3 s each on 4 vCPUs (AMD EPYC, Intel Xeon)."]}